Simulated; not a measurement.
{"formula": "U2N2S", "space_group": "P-3m1", "property": "Bader charges", "method": {"name": "r²SCAN, with Bader's analysis of the density", "program": "our DFT code", "known_error": "In our tests on over 100 crystals, our DFT code's and VASP's mean charges of an element differed by 0.01 e in the median, and by about 0.3 e at most, in perchlorates, where our DFT code's match a calculation with all the electrons."}, "notes": ["A Bader charge is not an oxidation state: in a salt it's usually smaller, and in an alloy it also counts how the atoms share the space.", "Our own script averages the atoms' charges, and gives any maximum of the density on a bond between two like atoms of a non-metal or metalloid to those atoms.", "Electrons between the atoms, as in an electride, count as an atom's unless the density has a maximum there.", "The values leave out spin–orbit coupling.", "The remaining notes are on the crystal's structure and ground state.", "A partly filled 5f shell has several states in r²SCAN, and a calculation can end in one that is up to 0.1 eV per atom above the lowest, with another gap and another ranking of the magnetic orders. In our tests, r²SCAN's volumes for metals with moments on uranium ran from 4% too small to 7% too large. In our tests against measurement, r²SCAN bound U₂N₃ too strongly, by 0.12 to 0.15 eV per atom, though it had UN's formation energy right.", "DFT can miss strong correlation in the 5f bands of uranium, so the real states at the Fermi level may be quite different.", "r²SCAN can give a metal moments that are too large, or that the real one lacks, and can choose the wrong order."], "caution": "The crystal's structure or ground state is in some doubt; see the notes after the results.", "values": {"mean_charges_e": {"U": 2.2, "N": -1.56, "S": -1.27}, "mean_basin_volumes_Å3": {"U": 17.9, "N": 12.8, "S": 23.5}}, "structure": {"cell": {"a": 3.812, "c": 6.742}, "sites": [["U", "2d", "1/3", "2/3", 0.2879], ["N", "2d", "1/3", "2/3", 0.6306], ["S", "1a", 0, 0, 0]], "relaxed_in": "r²SCAN", "starting_structure": "a calculated one from the Materials Project"}, "ground_state": {"method": "r²SCAN", "program": "our DFT code", "energy_above_hull_meV_per_atom": 0, "magnetic_order": "antiferromagnetic"}, "notes_on_the_results": {"notes": ["The remaining notes are on the crystal's structure and ground state.", "The ground state's moments on uranium are the spins alone, without the orbital moments that spin–orbit coupling brings. The real moments on uranium, and their order, may be quite different, and in many such metals they vanish."]}, "run_times": {"this_property": ["Our DFT code, r²SCAN single point with Bader charges (10 atoms, 676 k-points, spin-polarised): 20 s on 16 vCPUs (AMD EPYC)."]}}